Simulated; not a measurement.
{"film": "amorphous InGaZnO₄ of low density (5.24 g/cm³)", "defect": "one Cl in place of an O", "series": "Cl atoms in place of O in amorphous InGaZnO₄ of low density (5.24 g/cm³), from site to site", "method": "Plane-wave PAW DFT in our DFT code, at the one k-point (¼, ¼, ¼) and at the film's own fixed lattice. r²SCAN found the structures, with the middle of a smooth cutoff at 330 eV in the searches and then at 540 eV. HSE06, DD-PBE0 and HISS are single points at those structures, at 510 eV. DD-PBE0 has 1/ε∞ = 0.307 of exact exchange, by the film's calculated ε∞, and HISS is a double range-separated hybrid. An even number of electrons was relaxed without spin, and then tested for a lower magnetic state in r²SCAN, but not in the hybrids. \"HSE06, relaxed\" is no single point, but has each structure converged again in HSE06. At each charge DFT relaxed starting structures about the site. Where a first round of those gave a form of the wanted sort, with an even number of electrons, a learned potential proposed more. The lowest form of that sort was taken, which needn't be the lowest in the cell. Where hops were searched, it then settled, step by step, into any lower minimum that it reaches with its charge kept, either over less than 0.2 eV or, if that minimum is no hop away, by a way no higher than its lowest hop. The film wasn't annealed about it. At +1 it's the ion Cl⁻ at the chosen O's site, or within 2.5 Å of it. At −1, r²SCAN searched for a form that traps two further electrons on metals, of which one lies within 4.2 Å of that site or of the ion. Where there is none, or the level (+1/−1) lies over the conduction edge, it's a shallow donor as far as this search shows, and any such trap is at most metastable. Its starts had the ion at or beside its site, so that form and level are for an ion that has had no time to diffuse away. Parting into a neutral vacancy and a distant ion is often lower, and is estimated apart, where both were calculated. That adds the vacancy's formation energy to that of the added ion that is its cell's lowest in r²SCAN, with no interaction or barrier. Charge 0 wasn't searched, since all three traps of one electron that we tested gave it to the band in a larger cell. A formation energy has the Fermi level at the same method's conduction edge, counts Cl from ½Cl₂ and O from ½O₂ at rest, and has Kumagai and Oba's correction for a charge's images. A level (q/q′) is the Fermi level at which those charges' lowest forms tie. Unless they say otherwise, levels are counted from the same method's conduction edge in the perfect cell, with its atoms at rest, so a positive one is in the band. The valence edge is that cell's highest filled level, and a level under it means that the holes would rather be in the band. Two charges' forms may lie at different places, and what is calculated from both then includes the energy of that move. The edges are from a 2×2×2 mesh through Γ. Electrons that spread over more than a quarter of the atoms are the band's, and give no value. Atoms' charges and spins, lengths and harmonic wavenumbers are r²SCAN's, the last with all but the defect's own atoms held. A free energy adds the ideal gases, those atoms' modes and an O₂'s spin states, less the chosen O's three modes for each O of the film that those atoms include or replace, and no other change in the film's vibrations or edges. To see whether the glass itself had relaxed, each of r²SCAN's forms was undone and relaxed, which can miss a gain. A form one hop away wasn't, and may include one. It's the end of a hop that was recorded, and others may end lower. In, Ga and Zn count as bonded to O, F or N within 2.65, 2.35 and 2.5 Å, and to Cl within 0.35 more. Two anions are bonded within 2.1 Å, or 2.3 with Cl. A metal's count of O leaves out an added O₂. Its bond to O is broken or made if it passes that length by 0.15 Å on both sides. Coordinates are in Å from the middle of the defect's anions, or from the O that has most of a lone hole, as are a form's distances to the chosen site and to other forms. The film's change leaves out any atom that is added or taken out, with its bonds.", "film's_making": "The film is modelled by 8 cubic, periodic and stoichiometric cells of 168 atoms, with no surface and no hydrogen of their own. A learned potential cooled each from a melt, at 10 K/ps from 1,900 to 700 K, in a swollen box that it then released, which left it less dense, with wider voids. r²SCAN relaxed the cells to zero pressure, though a cube keeps a shear stress of about 1 GPa, and aged them: it put a vacancy (neutral, and +2) or a proton at each O, or a hydride beside each metal atom, relaxed, undid that and relaxed again, and kept any form that was over 0.04 eV lower with no O–O or metal–metal bond. A wider search can still find lower ones. A sputtered or ALD film isn't made so, and its structure may differ.", "known_errors": "At 30 sites of ten such defects in three compositions, r²SCAN's search was repeated with up to twice the starts and other random shakes. Of their 55 forms, 51 kept their energy within 0.05 eV. The other four differed by 0.3 to 0.5 eV (20 to 35% of r²SCAN's mean gap), two each way, so a search can miss a lower form. The two that fell were among the five traps beside F or Cl, so the level (+1/−1) may well be too high, there by 0.15 eV. In cells four times as large, relaxed again in r²SCAN at the lower cutoff and with no new search, 55 formation energies moved by 0.13 eV, and 39 levels by 0.12 (root mean squares; both about 9% of that gap). Those of charged added O, of two holes and of two trapped electrons moved by up to 0.5. At the same structures, 16 r²SCAN levels differed in VASP by 0.04 eV, and 47 formation energies by 0.08 (root mean squares; 3 and 6% of that gap). At 15 sites this defect's formation energy at +1 was higher there, by 0.13 eV (9%) on average, for a reason that we haven't traced. From each method's conduction edge, 27 two-electron levels of added O, and of N, F or Cl in an O's place, lay on average 0.60 eV higher in r²SCAN than in the RPA with G₀W₀'s edge, and 0.42 higher in HSE06 (20 and 14% of G₀W₀'s gap). DD-PBE0's and HISS's differed from the RPA's by 2 and 4% of it (root mean squares).", "lab_check": "No energy or level of this defect in an amorphous film was compared with a measurement, so those and their trends with composition are unchecked. In crystals, the enthalpies of making ZnCl₂, GaCl₃ and InCl₃ from their metals' oxides and Cl₂, with O₂ given off, were compared with measured ones, at 298 K and with r²SCAN's harmonic modes. HSE06's were 0.06 eV off for each Cl (a root mean square; 25% of these small enthalpies), within our bar of 0.2 eV, r²SCAN's 28%, DD-PBE0's 24% and HISS's 9%. HSE06's changes between metals were off by 12% of the measured changes, within our bar of 50%. None has dispersion, which would lower these open crystals, so errors may cancel there. HSE06's gap of amorphous InGaZnO₄ is 21% under measured ones, and DD-PBE0's and HISS's are 8 to 9% over.", "cell": {"atoms": "In24 Ga24 Zn24 O96", "side_Å": 13.47, "film's_density_g/cm³": 5.24}, "site": "cell 3, site 140 (Ga2Zn), an O that was chosen at random, apart from its cell's others", "that_O_in_the_perfect_film": {"its_metals_(and_how_many_O_each_has)": "Ga at 1.82 Å (4 O), Ga at 1.89 Å (4 O), Zn at 2.03 Å (4 O)", "Bader_charge_e": -1.3, "electron's_potential_energy_over_the_mean_at_O_eV": -0.06, "atoms_within_3.5_Å_of_it_xyz": "O 0.00 0.00 0.00; Ga -1.05 0.63 1.35; Ga 1.08 -1.44 0.57; Zn 1.66 1.10 -0.37; O 2.42 -0.20 1.11; O -1.72 -0.92 2.09; O 1.48 -2.28 -0.97; O 0.22 1.42 2.61; Zn 1.33 -1.12 -2.52; O 2.18 0.50 -2.14; O -2.34 1.90 1.27; O 0.79 -2.45 2.09; O 1.91 2.84 0.23"}, "cell's_gap_eV": {"r²SCAN": 1.25, "HSE06": 2.36, "DD-PBE0": 3.6, "HISS": 3.22, "HSE06, relaxed": 2.39}, "calculated_static_permittivity_in_the_correction": 10.0, "charges": [{"charge": "+1", "starting_structures": "24, of which 1 went to another place or bonding", "it_is": "a chloride ion", "its_anions": [{"atom": "Cl", "its_metals_(and_how_many_O_each_has)": "Ga at 2.23 Å (3 O), Zn at 2.50 Å (3 O)", "Bader_charge_e": -0.63}], "from_the_chosen_site_Å": 0.98, "film's_change": {"furthest_move": "Ga by 0.80 Å", "move_over_0.5_Å": "1 Ga and 1 O", "bonds_made": "1 Ga–O"}, "atoms_within_3.5_Å_xyz": "Cl 0.00 0.00 0.00; Ga -0.64 0.30 2.11; Zn 2.39 0.68 0.25; Zn 1.94 -1.58 -1.80; O 2.88 0.00 -1.47; O -1.21 -1.32 2.76; O -1.97 1.52 2.17; O 2.82 -0.58 1.73; O 0.72 1.00 3.25", "its_own_atoms'_wavenumbers_cm⁻¹": [282, 168, 92], "formation_energy_eV": {"r²SCAN": 0.95, "HSE06": 1.25, "DD-PBE0": 1.76, "HISS": 1.7, "HSE06, relaxed": 1.29}, "of_which_the_images'_correction_in_r²SCAN_eV": 0.12, "to_add_for_a_free_energy_eV": {"against": "1 bar of Cl₂ and 0.2 bar of O₂", "100 °C": -0.08}}, {"charge": "−1", "starting_structures": "31, of which 16 shared their charge with a band, or had no bond to hold it", "it_is": "a chloride ion, with two electrons trapped near it", "its_anions": [{"atom": "Cl", "its_metals_(and_how_many_O_each_has)": "Zn at 2.51 Å (2 O), Ga at 2.52 Å (4 O)", "Bader_charge_e": -0.69}], "trapped_electrons": {"of_the_highest_filled_level": "In with 3 O has 20% (and gains 0.76 e), Zn with 2 O has 16% (and gains 0.39 e)", "closest_of_those_metals": "In–Zn at 2.68 Å, against 3.53 in the perfect film"}, "from_the_chosen_site_Å": 1.47, "film's_change": {"furthest_move": "O by 2.27 Å", "move_over_0.5_Å": "11 O, 3 In and 2 Zn", "bonds_broken": "6 In–O and 1 Zn–O", "bonds_made": "2 In–O, 2 Ga–O and 2 Zn–O"}, "atoms_within_3.5_Å_xyz": "Cl 0.00 0.00 0.00; Zn 1.99 -0.87 -1.25; Ga 0.08 0.47 2.48; O 1.92 -0.11 2.27; Zn 2.86 1.04 0.95; O -1.20 1.80 2.42; O 2.59 -2.19 0.10; O -0.71 -1.01 3.27", "its_own_atoms'_wavenumbers_cm⁻¹": [175, 156, 72], "trapped_electrons'_Kohn–Sham_level_from_the_conduction_edge_eV": {"r²SCAN": -0.7, "HSE06": -1.39, "DD-PBE0": -2.48, "HISS": -1.91, "HSE06, relaxed": -1.44}, "formation_energy_eV": {"r²SCAN": 2.01, "HSE06": 1.79, "DD-PBE0": 1.37, "HISS": 1.89, "HSE06, relaxed": 1.75}, "of_which_the_images'_correction_in_r²SCAN_eV": 0.15, "to_add_for_a_free_energy_eV": {"against": "1 bar of Cl₂ and 0.2 bar of O₂"}}], "between_the_charges'_forms_in_r²SCAN_Å": {"+1 and −1": 0.6}, "levels_from_the_conduction_edge_eV": {"(+1/−1)": {"r²SCAN": 0.53, "HSE06": 0.27, "DD-PBE0": -0.19, "HISS": 0.1, "HSE06, relaxed": 0.23}}, "stablest_of_these_charges_at_the_conduction_edge,_before_any_hop": {"r²SCAN": "+1", "HSE06": "+1", "DD-PBE0": "−1", "HISS": "+1", "HSE06, relaxed": "+1"}, "those_methods_agree_on_it": false, "formation_energy_of_this_site's_bare_vacancy,_before_any_settling_elsewhere,_by_charge_eV": {"+2": {"r²SCAN": 3.3, "HSE06": 3.56, "DD-PBE0": 4.76, "HISS": 4.75, "HSE06, relaxed": 3.68}, "0": {"r²SCAN": 3.89, "HSE06": 4.05, "DD-PBE0": 4.33, "HISS": 4.87, "HSE06, relaxed": 4.06}}, "energy_of_filling_it_from_½Cl₂,_with_electrons_at_the_conduction_edge_eV": {"from charge 0 to +1": {"r²SCAN": -2.95, "HSE06": -2.8, "DD-PBE0": -2.57, "HISS": -3.16, "HSE06, relaxed": -2.77}, "from charge +2 to +1": {"r²SCAN": -2.35, "HSE06": -2.31, "DD-PBE0": -3.0, "HISS": -3.05, "HSE06, relaxed": -2.39}}, "if_it_parts_into_that_vacancy_and_a_distant_ion": {"added_ions_compared_in_this_cell": 1, "formation_energy_of_the_lowest_at_−1_eV": {"r²SCAN": -1.68, "HSE06": -1.54, "DD-PBE0": -2.06, "HISS": -1.87, "HSE06, relaxed": -1.59}, "its_sum_with_the_neutral_vacancy's_eV": {"r²SCAN": 2.21, "HSE06": 2.51, "DD-PBE0": 2.27, "HISS": 3.0, "HSE06, relaxed": 2.47}, "that_sum_over_the_searched_form_at_−1_eV": {"r²SCAN": 0.2, "HSE06": 0.72, "DD-PBE0": 0.89, "HISS": 1.11, "HSE06, relaxed": 0.72}, "level_(+1/−1)_with_that_sum,_from_the_conduction_edge_eV": {"r²SCAN": 0.63, "HSE06": 0.63, "DD-PBE0": 0.25, "HISS": 0.65, "HSE06, relaxed": 0.59}}, "notes": ["In r²SCAN, HSE06, HISS and relaxed HSE06 it's a shallow donor here, unless the ion can leave its site behind, and this form at −1 is at most metastable."], "note_on_the_runs": "A run of rough relaxations has up to four, with the time of all and the steps of the longest.", "run_times": ["rough r²SCAN relaxations of a search, in our DFT code, 26 runs (168 atoms): 99 to 3,200 s each on 4 vCPUs (AMD EPYC, Intel Xeon).", "relaxations with a learned potential, and not DFT (168 atoms): 6 s on one shared H100.", "r²SCAN relaxation and single point, in our DFT code, 4 runs (168 atoms): 191 to 761 s each on 8 vCPUs (AMD EPYC, Intel Xeon).", "single points in HSE06, DD-PBE0, HISS, with the search for lower states, in our DFT code, 2 runs (168 atoms): 48 to 57 s each on one H100.", "HSE06 relaxation and single point, in our DFT code, 2 runs (168 atoms): 30 to 31 s each on one H100.", "r²SCAN force constants by finite differences, in our DFT code, 3 runs (168 atoms): 307 to 769 s each on 8 vCPUs (AMD EPYC, Intel Xeon).", "the molecule Cl₂ in each method, with its modes, in our DFT code (2 atoms): 120 s on 8 vCPUs (AMD EPYC).", "the molecule O₂ in each method, in our DFT code (2 atoms): 46 s on one H200.", "rough r²SCAN relaxations of a search, in our DFT code (168 atoms): 80 s on 8 vCPUs (AMD EPYC).", "single points in HSE06, DD-PBE0, HISS, with the search for lower states, in our DFT code (168 atoms): 42 s on one H200.", "HSE06 relaxation and single point, in our DFT code (168 atoms): 24 s on one H200.", "single points in r²SCAN, HSE06, DD-PBE0, HISS, with the search for lower states, in our DFT code (168 atoms): 137 s on one H200.", "single points in HSE06, with the search for lower states, in our DFT code (168 atoms): 43 s on one H200."]}